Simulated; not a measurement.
{"material": "amorphous Ti₈₈Bi₁₂ oxide", "nominal_atomic_percent": {"Bi": 4.08, "O": 65.99, "Ti": 29.93}, "how_its_cells_were_made": "The learned potential PET-MAD-S 1.6 cooled 6 melts of about 100 atoms (starting temperature 2900 to 3500 K) at 63 to 77 K/ps, with its pressure corrected to DFT's, to 45% of their starting temperature, and then to 300 K in a few ps. VASP, in r²SCAN+rVV10 without spin, then relaxed each glass's atoms and volume at 0 K. Springs kept the hot anions from pairing. So fast a quench leaves more disorder than a real glass has, and the composition may really crystallise or unmix.", "cells": 6, "density": {"method": "The volume that VASP's r²SCAN+rVV10 gave after the learned potential's quench.", "known_error": "It was 4% from the measured density (root mean square) in 45 oxide glasses and dense films.", "g_per_cm3": 4.68}, "thermal_conductivity": {"method": "Calculated by the harmonic theory of Allen and Feldman, in r²SCAN+rVV10 without spin, by our plane-wave PAW DFT code. That relaxed each cell's atoms again at its volume, to 0.003 eV/Å, and found its force constants by perturbation theory, at 500 eV and Γ. They were interpolated to 4×4×4 wavevectors, with the long-ranged forces of the Born charges. A mode's diffusivity sums its couplings to the others by the heat flux, and we gave that sum's delta function a Gaussian's standard deviation of 1.2 meV, which is four spacings of the lower half of the modes. The modes have Bose–Einstein statistics, and the structure is frozen at every temperature. Anharmonicity, the long free paths of sound waves, any electrons' heat and a film's interfaces are left out.", "known_error": "It usually reads low, and it failed its check on films. For about 55 bulk oxide glasses at room temperature, it gave a median 0.8 of the measured value, and 0.65 to 1.1 for eight in ten. About a quarter of those were measured as diffusivities, which we multiplied by our own heat capacities. For 19 oxide and nitride films the median was 0.8 too, but that range was 0.5 to 1.6, and it predicted the changes between one laboratory's films no better than assuming none. In–Zn and In–Ga–Zn oxides read 0.45 to 0.75, and no oxide of Hf or Zr could be checked. Other temperatures are nearly unchecked, and the cold values can be much lower still, as Si₃N₄'s was at 100 K.", "numerical_tests": "In tests on three to fourteen oxide cells each, other k-points, a higher cutoff or HSE06 moved the value at 300 K by under 2%. Twice the atoms moved Al₂O₃'s by 2%, and SiO₂'s by −1 ± 8%. VASP's force constants, with our own sum, agreed within 3% in two cells.", "cautions": ["Some of these results are doubtful; see the notes after them."], "at_300_k_w_per_m_k": 1.09, "its_standard_error_over_the_cells": 0.02, "by_cell_at_300_k_w_per_m_k": {"1": 1.09, "2": 1.1, "3": 1.02, "4": 1.09, "5": 1.09, "6": 1.14}, "thermal_diffusivity_at_300_k_mm2_per_s": 0.421, "by_temperature_w_per_m_k": {"100 K": 0.475, "150 K": 0.709, "200 K": 0.881, "250 K": 1.0, "300 K": 1.09, "400 K": 1.2, "500 K": 1.26, "600 K": 1.3}, "notes_on_the_results": {"cautions": ["In cells 2 and 6, some interpolated modes away from Γ are imaginary, and are left out."]}}, "minimum_thermal_conductivity": {"method": "Cahill and Pohl's formula, for comparison, with the speeds of sound from Voigt's averages of VASP's r²SCAN+rVV10 elastic constants. For those a learned potential proposed how the ions follow a strain.", "known_error": "For about 75 oxides and nitrides, the value at 300 K was a median 1.0 times the measured one, and 0.7 to 1.6 for eight in ten. Such cells' Young's moduli average about a fifth under the measured ones, so the speeds are probably a tenth low.", "longitudinal_and_transverse_speeds_km_per_s": [5.67, 2.92], "at_300_k_w_per_m_k": 1.1, "at_high_temperature_w_per_m_k": 1.2}, "thermodynamics": {"method": "Our harmonic sums over the same r²SCAN+rVV10 modes of our DFT code, at constant volume.", "known_error": "They weren't checked against measurements. They leave out anharmonicity, expansion, the glass transition and the configurational entropy.", "heat_capacity_j_per_g_k": {"100 K": 0.209, "150 K": 0.33, "200 K": 0.427, "250 K": 0.5, "300 K": 0.553, "400 K": 0.622, "500 K": 0.662, "600 K": 0.686}, "vibrational_entropy_at_300_k_j_per_k_and_mole_of_atoms": 18.3, "zero_point_energy_mev_per_atom": 72.0}, "vibrations": {"method": "Our sums over the same harmonic r²SCAN+rVV10 modes and Allen–Feldman diffusivities of our DFT code, with the cells pooled. A participation ratio is 1 where all atoms share a mode's energy equally.", "known_error": "They weren't checked against measurements. In four cells of various glasses, VASP's wavenumbers agreed within about 5 cm⁻¹ (root mean square). So small a cell describes the lowest band poorly, and overstates a localised mode's participation ratio.", "columns": ["per cent of the modes", "their mean diffusivity in mm²/s", "per cent of the conductivity at 300 K", "their mean participation ratio at Γ", "per cent of the infrared intensity at Γ, by the Born charges of every cell"], "by_wavenumber_per_cm": {"0 to 50": [1.6, 0.775, 4.1, 0.06, 0.3], "50 to 100": [5.5, 0.467, 8.1, 0.17, 0.9], "100 to 150": [7.1, 0.521, 11.5, 0.43, 2.1], "150 to 200": [8.3, 0.489, 12.3, 0.45, 3.4], "200 to 250": [9.0, 0.478, 12.5, 0.47, 6.6], "250 to 300": [8.9, 0.446, 11.1, 0.47, 8.4], "300 to 350": [8.3, 0.419, 9.1, 0.46, 10.3], "350 to 400": [7.6, 0.39, 7.3, 0.45, 10.8], "400 to 450": [7.3, 0.354, 5.9, 0.42, 9.4], "450 to 500": [6.9, 0.327, 4.8, 0.4, 11.8], "500 to 550": [6.5, 0.316, 4.0, 0.4, 9.5], "550 to 600": [5.4, 0.303, 2.9, 0.37, 9.2], "600 to 650": [4.6, 0.28, 2.1, 0.33, 5.8], "650 to 700": [2.9, 0.254, 1.1, 0.29, 3.6], "700 to 750": [2.5, 0.315, 1.0, 0.3, 2.2], "750 to 800": [2.9, 0.317, 1.0, 0.29, 2.0], "800 to 850": [2.6, 0.286, 0.8, 0.22, 1.7], "850 to 900": [1.7, 0.266, 0.4, 0.15, 1.3], "900 to 950": [0.6, 0.193, 0.1, 0.08, 0.6]}}, "dielectric_response": {"method": "Perturbation theory in r²SCAN+rVV10 by our DFT code, on a shifted 2×2×2 mesh, with the ions' part from the harmonic modes at Γ. One soft mode can dominate that part in a cell, so these are medians over every cell.", "known_error": "These weren't themselves checked against measurements. In 356 oxide cells both constants were a median 2% above those of a method in VASP, whose static constant erred by about 25% against measured oxides. That one was 1.6 to 1.8 times too high for five of nine films with much La or Zr, and only 0.4 to 0.6 of the four highest measured constants, those of Nb₂O₅, SrTa₂O₆, LaLuO₃ and a bismuth borate.", "electronic_dielectric_constant": 5.65, "static_dielectric_constant": 35.2, "mean_born_charges_e": {"Bi": 4.85, "O": -2.69, "Ti": 5.28}}, "run_times": ["r²SCAN+rVV10 relaxation, perturbation theory with a field and Allen–Feldman sums in our DFT code, 6 runs (100 atoms): 507 to 649 s each on 16 vCPUs (AMD EPYC)."]}